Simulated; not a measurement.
{"formula": "BaVO3", "space_group": "Pm-3m", "property": "magnetic ground state among collinear orders", "method": {"name": "r²SCAN", "program": "dft", "known_error": "On oxides and halides that come out as metals without a U in our tests, it told rightly whether a magnet has a net moment or is an antiferromagnet in 25 of 44, and gave moments to 32 of 38 that have no magnetic order."}, "notes": ["The moments are spins alone, and a site's is that within a sphere whose radius is about 0.4 of its atom's shortest bond.", "The polarisation is averaged over about 0.1 eV.", "A real form can lie above another if it is made at high pressure or temperature. DFT can also misrank two forms, as r²SCAN puts rutile above anatase, and hcp Co above bcc.", "Without a U, r²SCAN can turn an insulating oxide or halide with moments into a metal.", "r²SCAN can give a metal moments that are too large, or that the real one lacks, and can choose the wrong order."], "caution": "Some of these results are doubtful; see the notes after them.", "values": {"magnetic_order": "ferromagnetic", "kind_of_order_is_decided_in_this_method": true, "net_moment_μB_per_formula_unit": 1.0, "magnetisation_T": 0.19, "site_moments_μB": {"V": 0.87, "O": -0.04}, "spin_polarisation_at_fermi_level_percent": 100, "whole_band_gap_of_the_insulating_spin_eV": 2.26, "list_of_orders": [{"order": "parallel spins", "energy_meV_per_magnetic_atom": 0}, {"order": "spins opposed in 1/6 of the V–V pairs at 3.94 Å", "energy_meV_per_magnetic_atom": 16.0}, {"order": "spins opposed in 1/3 of the V–V pairs at 3.94 Å", "energy_meV_per_magnetic_atom": 23}, {"order": "spins opposed in 2/3 of the V–V pairs at 3.94 Å (0.6 μB on V)", "energy_meV_per_magnetic_atom": 47}, {"order": "spins opposed in all of the V–V pairs at 3.94 Å (0.4 μB on V)", "energy_meV_per_magnetic_atom": 98}]}, "structure": {"cell": {"a": 3.935}, "sites": [["Ba", "1a", 0, 0, 0], ["V", "1b", 0.5, 0.5, 0.5], ["O", "3c", 0, 0.5, 0.5]], "relaxed_in": "r²SCAN", "starting_structure": "a calculated one from the Materials Project"}, "measured": ["Measurements find no magnetic order, above 20 K, by magnetic susceptibility (quoted by Bannikov, arXiv:1411.5128, 2014)."], "ground_state": {"method": "r²SCAN", "program": "dft", "energy_above_hull_meV_per_atom": 78}, "notes_on_the_results": {"notes": ["By their coarse meshes of k-points, the list's energies can be several meV off.", "Another structure of this formula, one built by analogy with a form of BaMnO₃, in space group R-3m, lies 20 meV per atom below the crystal.", "The pairs that O bridges at over 140° are V–O–V at 3.94 Å (180°).", "This is the lowest state found from six collinear starts. The list's distances and energies, per V, are from rougher runs with fewer k-points, on the structure relaxed from parallel spins. With the two compared states relaxed and with the full k-points, the best other state lies 12.9 meV per V higher. The list leaves out the state without moments, which lies at +100.", "The V ions lie on a symmetry axis and, by a rough count from the net moment, may have their d level partly filled, and no run started from a Jahn–Teller distortion that alternates from ion to ion. So r²SCAN could have missed a gap that needs such a distortion, or an order of the orbitals or charges.", "It is a half-metal, with its gap in the minority spin."]}}